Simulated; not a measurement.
{"formula": "HfZrNi4", "space_group": "F-43m", "property": "relaxed structure and formation energy", "method": {"name": "r²SCAN", "program": "dft", "known_error": "On alloys and other crystals with few anions or none in our tests, it missed measured formation enthalpies by 0.05 eV per atom and volumes by 1.5% on average. Its competing phases and elements may have used any of our builds. Put on one zero, their energies agreed within 0.13 meV per atom in nine of ten, but about one magnetic run in fifty ended in another state."}, "notes": ["A learned potential took the relaxation's first steps, and DFT finished it. No distortion of lower symmetry was looked for, except any that an order of spins or orbitals brings, so the crystal may be unstable against one.", "The values with spin–orbit coupling rest on a further run, with no atom moved. All the others leave it out.", "The hull is built from a list of measured and predicted phases of these elements, in the same method. Most of those were relaxed by a learned potential and then loosely by DFT, which in a few left the potential's cell as it was.", "In our tests the cohesive energies of 22 transition metals missed by 0.4 eV per atom on average, and a compound carries its elements' errors in proportion.", "The states at the Fermi level are averaged over about 0.1 eV.", "The formation energy is relative to hcp Hf, ω-Zr (lower in r²SCAN than its usual form) and ferromagnetic fcc Ni.", "Our list of phases has no other structure of this formula, so none was compared."], "values": {"formation_energy_eV_per_atom": -0.421, "energy_above_hull_meV_per_atom": 65, "cohesive_energy_eV_per_atom": 5.53, "band_gap_eV": 0.0, "states_at_fermi_level_per_eV_per_atom": 0.77, "unenhanced_sommerfeld_coefficient_mJ_per_K2_per_mol_of_atoms": 1.83, "density_g_per_cm3": 10.25, "volume_Å3_per_atom": 13.62, "magnetic_order": "none", "formation_energy_with_spin_orbit_eV_per_atom": -0.424, "band_gap_with_spin_orbit_eV": 0.0, "states_at_fermi_level_with_spin_orbit_per_eV_per_atom": 0.75, "dimensions_of_bonding": 3, "is_polar": false, "nearest_neighbours_Å": {"Ni–Ni": 2.43, "Hf–Ni": 2.86, "Zr–Ni": 2.86}, "neighbours": {"Hf": "12 Ni at 2.86 Å and 4 Zr at 2.98 Å", "Zr": "12 Ni at 2.86 Å and 4 Hf at 2.98 Å", "Ni": "6 Ni (3 at 2.43 and 3 at 2.44 Å), 3 Hf at 2.86 Å and 3 Zr at 2.86 Å [icosahedron]"}, "lowest_mixture_of_other_formulas": [{"formula": "HfNi3", "space_group": "P6_3/mmc", "share_of_atoms": 0.667, "formation_energy_eV_per_atom": -0.501}, {"formula": "ZrNi", "space_group": "Cmcm", "share_of_atoms": 0.333, "formation_energy_eV_per_atom": -0.456, "structure_is_from": "the Materials Project"}], "energy_above_that_mixture_meV_per_atom": 65}, "structure": {"cell": {"a": 6.889}, "sites": [["Hf", "4a", 0, 0, 0], ["Zr", "4c", 0.25, 0.25, 0.25], ["Ni", "16e", 0.6252, 0.6252, 0.6252]], "relaxed_in": "r²SCAN", "before_relaxation": {"source": "a calculated one from the Alexandria database", "space_group": "F-43m", "cell": {"a": 6.948}, "sites": [["Hf", "4a", 0, 0, 0], ["Zr", "4c", 0.25, 0.25, 0.25], ["Ni", "16e", 0.6252, 0.6252, 0.6252]]}}, "notes_on_the_results": {"notes": ["The relaxed crystal is itself among the listed phases, one built by analogy with a form of HfZrFe₄.", "No lower state came from starting with parallel or opposed spins."]}, "run_times": {"relaxation_and_ground_state": ["The learned potential PET-OMat, first guess at the structure, which DFT may not use (6 atoms): 8 s on 4 vCPUs (AMD EPYC).", "r²SCAN single point, 13 runs: from 4 s (6 atoms, 432 k-points, light settings) to 43 s (12 atoms, 216 k-points, spin-polarised, light settings) on 4 vCPUs (AMD EPYC), summing to 3.4 min.", "r²SCAN relaxation (6 atoms, 8×8×8 k-mesh, 2 steps): 8 s on 4 vCPUs (AMD EPYC).", "r²SCAN single point with band energies (6 atoms, 8×8×8 k-mesh, bands at 108 k-points): 12 s on 4 vCPUs (AMD EPYC).", "r²SCAN single point with density of states (6 atoms, 6×6×6 k-mesh, 12×12×12 k-mesh for the density of states): 8 s on 4 vCPUs (AMD EPYC).", "r²SCAN+SOC single point with density of states (6 atoms, 6×6×6 k-mesh, 12×12×12 k-mesh for the density of states): 10 s on 16 vCPUs (AMD EPYC).", "Together these used 19 vCPU-minutes."]}}